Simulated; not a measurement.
{"formula": "Rb3Ce2MnS6", "space_group": "C2/m", "property": "magnetic ground state among collinear orders", "method": {"name": "r²SCAN+rVV10", "program": "dft", "known_error": "On compounds of Ce, Yb and the actinides in our tests, it told rightly whether a magnet has a net moment or is an antiferromagnet in 29 of 41, and gave moments to 30 of 43 that have no magnetic order. Its competing phases and elements may have used any of our builds. Put on one zero, their energies agreed within 0.13 meV per atom in nine of ten, but about one magnetic run in fifty ended in another state."}, "notes": ["The moments are spins alone, and a site's is that within a sphere whose radius is about 0.4 of its atom's shortest bond.", "r²SCAN leaves the 4f electron of trivalent Ce at the Fermi level, which can make an insulator a metal. A partly filled 4f shell has several states in r²SCAN, and a calculation can end in one that is up to 0.1 eV per atom above the lowest.", "Plain r²SCAN's moments in the antiferromagnetic metals that we tested were about right where the measured ones are large, but 1 to 2 μB too high where those are about 2 μB or less. Plain r²SCAN also gives moments, small or large, to many metals that have no magnetic order.", "Without a U, r²SCAN+rVV10 can turn an insulating sulfide or selenide with moments into a metal, as r²SCAN did GaV₄S₈ in our tests, though most such metals had no gap in HSE06 either.", "The moment on Ce is the spin alone, without the orbital moment, which opposes the spin and is usually larger."], "caution": "Some of these results are doubtful; see the notes after them.", "structure": {"cell": {"a": 7.035, "b": 12.201, "c": 7.94, "beta": 107.21}, "sites": [["Rb", "2a", 0, 0, 0], ["Rb", "4g", 0, 0.3343, 0], ["Ce", "4h", 0, 0.1668, 0.5], ["Mn", "2d", 0, 0.5, 0.5], ["S", "4i", 0.2392, 0, 0.6915], ["S", "8j", 0.2262, 0.3381, 0.6921]], "relaxed_in": "r²SCAN+rVV10", "starting_structure": "a calculated one from the Alexandria database"}, "values": {"magnetic_order": "antiferromagnetic", "kind_of_order_is_decided_in_this_method": false, "net_moment_μB_per_formula_unit": 0.0, "site_moments_μB": {"Ce": [0.57, -0.57], "Mn": [4.47, -4.47]}, "list_of_orders": [{"order": "the ground state's order (spins opposed in 2/3 of the Mn–Mn pairs at 7.04 Å, half of the Ce–Ce pairs at 7.94 Å and 1/3 of the Ce–Mn pairs at 4.06 Å)", "energy_meV_per_magnetic_atom": -40}, {"order": "spins opposed in 2/3 of the Mn–Mn pairs at 7.04 Å, none of the Ce–Ce pairs at 7.94 Å and 1/3 of the Ce–Mn pairs at 4.06 Å", "energy_meV_per_magnetic_atom": -40}, {"order": "spins opposed in 2/3 of the Mn–Mn pairs at 7.04 Å, all of the Ce–Ce pairs at 7.94 Å and 1/3 of the Ce–Mn pairs at 4.06 Å", "energy_meV_per_magnetic_atom": -40}, {"order": "parallel spins", "energy_meV_per_magnetic_atom": 0}, {"order": "Ce opposed to Mn (spins opposed in none of the Mn–Mn pairs at 7.04 Å, none of the Ce–Ce pairs at 7.94 Å and all of the Ce–Mn pairs at 4.06 Å)", "energy_meV_per_magnetic_atom": 8.9}]}, "ground_state": {"method": "r²SCAN+rVV10", "program": "dft", "energy_above_hull_meV_per_atom": 42}, "notes_on_the_results": {"notes": ["By their coarse meshes of k-points, the list's energies can be several meV off.", "The magnetic order is undecided, since the lowest states are too close to rank with confidence. One of them has a net moment of 5.0 μB per formula unit, and the values are for another. Mn spins are opposed in 2/3 of the Mn–Mn pairs at 7.04 Å and in none at 7.94 Å. Ce spins are opposed in 2/3 of the Ce–Ce pairs at 4.06 Å. The spins form (110) layers 2.0 Å apart, three up and three down.", "This is the lowest state found from 11 collinear starts. The list's distances and energies, per Ce or Mn atom, are from rougher runs with fewer k-points, on the structure relaxed from parallel spins. With the full k-points, and relaxed only where that promised a gain, this state lies 40 meV per Ce or Mn atom below parallel spins. Relaxing this order promised next to no gain, so its structure is the one to which the parallel start relaxed. The list leaves out further states, from −39 up.", "The ground state's Fermi level lies less than 0.1 eV above a gap of about 0.7 eV, with 2 electrons between them for every 24 atoms, and less than 0.1 eV below a gap of about 0.7 eV, with 2 holes between them for every 24 atoms."]}}